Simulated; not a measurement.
{"formula": "Zr3TiO8", "space_group": "I-42m", "property": "point defect", "of": {"defect": "interstitial O"}, "method": {"name": "HSE06 supercell at one k-point, with the atoms held where r²SCAN left them after a search in PBEsol, and corrected for its size", "program": "VASP 6.6.1, with our DFT code for the band gap and the permittivities, and pydefect 0.10.1 for the correction", "known_error": "This sort of defect wasn't checked systematically, but donors' levels deeper than 0.1 eV were 0.3 eV from measured ones on average, and anion vacancies' 0.5 eV."}, "notes": ["Charges from +2 to −2 were calculated, in a supercell of 60 atoms whose images lie 9.5 Å apart. There, at one mean-value k-point, away from Γ, VASP relaxed 16 defect structures with PBEsol, and then, with r²SCAN, the best at each charge that the defect held. A relaxation stops, often at its first step in the second functional, once it is predicted to gain under 4 meV more in the first or 8 meV in the second, and that gain is counted. One that runs out of steps may have up to 50 meV left. The size correction (after Kumagai and Oba) uses a static permittivity of 18 to 49 by axis.", "VASP then ran HSE06 on six of the defect's structures and on the perfect cell, with the atoms held. Those are the states that were stable in r²SCAN or might become so, and the hybrid hasn't tested any other charge. The valence-band top is the perfect cell's highest level, moved by r²SCAN's step from its k-point to the true top, and the gap of 5.1 eV is HSE06's by our DFT code.", "Only its likeliest places were calculated, so a lower one may have been missed. Only the nearest neighbours are listed, so longer bonds may be left out.", "In such a compound of Ti, HSE06's gap may be too wide as well as too narrow, and the levels' depths err with it.", "The remaining notes are on the crystal's structure and ground state.", "In a wide-gap oxide of Ti, V, Nb, Ta, Mo or W, the gap in r²SCAN is typically 0 to 15% below the measured edge of absorption, by our tests."], "caution": "Some of these results are doubtful; see the notes after them.", "structure": {"cell": {"a": 5.041, "c": 10.462}, "sites": [["Zr", "2a", 0, 0, 0], ["Zr", "4d", 0, 0.5, 0.25], ["Ti", "2b", 0, 0, 0.5], ["O", "8i", 0.2073, 0.2073, 0.1572], ["O", "8i", 0.2222, 0.2222, 0.4085]], "relaxed_in": "r²SCAN", "starting_structure": "a calculated one from the Materials Project"}, "values": {"host_band_gap_eV": 5.13, "stable_charges": null, "transition_levels": [{"charges": "+2/0", "above_valence_band_eV": null, "below_conduction_band_eV": null}, {"charges": "0/-2", "above_valence_band_eV": 2.54, "below_conduction_band_eV": 2.59}]}, "ground_state": {"method": "r²SCAN", "program": "our DFT code", "energy_above_hull_meV_per_atom": 22, "magnetic_order": "none"}, "notes_on_the_results": {"notes": ["The study in r²SCAN has these doubts. At a charge of +2, but for the move of the valence-band top to HSE06's, holes are bound hardly more deeply than in the perfect crystal, if at all, and may lie on the host. So that charge isn't counted. Whether a charge more positive than 0 is stable isn't known, since that turns on an energy that this method can't give. The hybrid ran only on its structures, so a level beside a charge of +2 isn't settled here either.", "As the Fermi level rises through the gap, the defect's charge seems to go from +2 to 0, then −2. (+2/0) isn't settled, and came out 1.14 eV above the valence-band top and 3.99 eV below the conduction-band bottom. It takes more than one electron at once (negative U), and there the charge +1 lies 0.42 eV higher. (0/−2) lies 2.54 eV above the valence-band top and 2.59 eV below the conduction-band bottom. It takes more than one electron at once (negative U), and there the charge −1 lies 0.30 eV higher.", "Counting from the valence-band top, the study from r²SCAN's energies, in the same gap, has (+2/0) at 1.03 eV; (0/−2) at 2.43 eV. Not all of that study's levels are settled.", "At a charge of −2, it has 1 Ti at 1.94 Å, 2 Zr at 2.12 to 2.16 Å and 2 O at 2.28 to 2.36 Å, and one O atom has moved 1.2 Å away from it. At a charge of 0, it has 1 O at 1.47 Å, and one O atom has moved 0.8 Å away from it. At a charge of +2, it has 1 O at 1.50 Å, and one O atom has moved 1.1 Å away from it.", "At a charge of +1, HSE06 leaves a force of 1.9 eV/Å, net of any in the perfect cell, on an atom of a localised state that misses being stable by 0.42 eV, so that state might gain up to some tenths of an eV by relaxing."]}, "run_times": {"this_property": ["Our DFT code, r²SCAN single point (12 atoms, 75 k-points): 4 s on 4 vCPUs (AMD EPYC 9R45).", "Our DFT code, HSE06 single point with band energies (12 atoms, 75 k-points, bands at 6 k-points): 58 s on 16 vCPUs (AMD EPYC).", "Our DFT code, r²SCAN single point with band energies (12 atoms, 147 k-points, bands at 4 k-points): 7 s on 4 vCPUs (AMD EPYC).", "Our DFT code, r²SCAN DFPT Γ-point phonons, permittivity and Born charges with their ground state (12 atoms, 75 k-points, further k-points of its own for the field's response): 16 s on 16 vCPUs (Intel Xeon).", "pydefect, finite-size charge corrections, 27 runs: 2 to 4 s each on 4 vCPUs, summing to 72 s.", "Its runs, timed or not, include those on the perfect crystal, and the semilocal search for the defect's structures."]}}